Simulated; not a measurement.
{"formula": "RhIrZn6", "space_group": "Pmm2", "property": "electric field gradients and quadrupole couplings", "method": {"name": "r²SCAN", "program": "dft", "known_error": "These runs use's own PAW data, which differ from the ground state's."}, "notes": ["The gradients are for atoms at rest. Vzz is the tensor's principal value of largest size. A coupling is the size of eQVzz/h, for the isotope's tabulated quadrupole moment Q (Stone, IAEA, INDC(NDS)-0833, 2021). A site's number counts its element's sites in the structure's order.", "Spin–orbit coupling is left out, which can move the gradients at and beside Ir. In our tests it moved some heavy elements' by next to nothing, and Bi's in Bi₂Se₃ by over half.", "At Rh, Zn1, Zn2, Zn3 and Zn4, a coarser mesh of k-points may change the gradient by up to a quarter, or by 0.04 × 10²¹ V/m² where it is small."], "caution": "Some of these results are doubtful; see the notes after them.", "structure": {"cell": {"a": 4.271, "b": 5.272, "c": 4.821}, "sites": [["Rh", "1a", 0, 0, 0], ["Ir", "1d", 0.5, 0.5, 0.3338], ["Zn", "1b", 0, 0.5, 0.0263], ["Zn", "1c", 0.5, 0, 0.3099], ["Zn", "2g", 0, 0.2449, 0.5098], ["Zn", "2h", 0.5, 0.2548, 0.828]], "relaxed_in": "r²SCAN", "starting_structure": "a calculated one from the Open Quantum Materials Database"}, "values": {"sites": {"Rh": {"Vzz_1e21_V_per_m2": 1.34, "asymmetry": 0.27}, "Ir": {"Vzz_1e21_V_per_m2": -5.28, "asymmetry": 0.07, "Vzz_axis": "along c", "isotope": "191Ir", "quadrupole_coupling_size_MHz": 104, "highest_NQR_line_MHz": 52.1}, "Zn1": {"Vzz_1e21_V_per_m2": 4.66, "asymmetry": 0.22, "isotope": "67Zn", "quadrupole_coupling_size_MHz": 13.7, "highest_NQR_line_MHz": 4.08}, "Zn2": {"Vzz_1e21_V_per_m2": 4.96, "asymmetry": 0.87, "isotope": "67Zn", "quadrupole_coupling_size_MHz": 14.6, "highest_NQR_line_MHz": 3.95}, "Zn3": {"Vzz_1e21_V_per_m2": 3.96, "asymmetry": 0.35, "isotope": "67Zn", "quadrupole_coupling_size_MHz": 11.7, "highest_NQR_line_MHz": 3.43}, "Zn4": {"Vzz_1e21_V_per_m2": -3.01, "asymmetry": 0.97, "isotope": "67Zn", "quadrupole_coupling_size_MHz": 8.88, "highest_NQR_line_MHz": 2.36}}}, "ground_state": {"method": "r²SCAN", "program": "dft", "energy_above_hull_meV_per_atom": 17, "magnetic_order": "none"}, "notes_on_the_results": {"notes": ["By Löwdin's projections in the DFT code, Ir's d orbitals hold 8.64 electrons, and dxy + dx²−y² − (dxz + dyz)/2 − dz² is +0.02, with z along the axis of Vzz. These counts move charge from anions to cations, so they compare only between sites with like neighbours, and to about 0.03 electron. A positive imbalance makes Vzz more positive, but uneven p orbitals, which aren't counted, often outweigh it.", "The gradient at Ir is less sure than the known error says.", "Where the asymmetry is near 1, Vzz's sign and axis say little."]}, "run_times": {"this_property": ["r²SCAN single point with electric field gradients (8 atoms, 3,432 k-points): 87 s on 4 vCPUs (Intel Xeon).", "r²SCAN single point with electric field gradients on a coarser k-mesh as a check (8 atoms, 1,760 k-points): 88 s on 4 vCPUs (Intel Xeon).", "r²SCAN single point (8 atoms, 784 k-points): 59 s on 4 vCPUs (AMD EPYC).", "Together these used 16 vCPU-minutes."]}}